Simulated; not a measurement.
{"formula": "K4CaUSi4O14", "space_group": "P-4n2", "property": "refractive index and optical absorption", "method": {"name": "r²SCAN by independent particles, moved to HSE06's gap, without excitons, local fields, phonons or spin–orbit coupling", "program": "dft", "known_error": "In our tests on 54 crystals with direct gaps over 1.2 eV, it missed the refractive index measured below the gap by 3% on average, while Abbe numbers were about a quarter too high, and absorption near the edge was often only half the measured."}, "notes": ["The onsets share the error of HSE06's gap.", "The remaining notes are on the crystal's structure and ground state.", "Where empty 5f levels set the gap, that in r²SCAN can be far narrower than a hybrid functional's, and we haven't tested it against measurement.", "With spin–orbit coupling a gap in r²SCAN is usually too narrow, so it needn't be nearer the real one than the gap without."], "caution": "Some of these results are doubtful; see the notes after them.", "values": {"refractive_index_at_long_wavelengths": 1.63, "electronic_permittivity": 2.64, "refractive_index_at_589_nm": 1.65, "refractive_index_at_589_nm_by_polarisation": {"across c": 1.64, "along c": 1.66}, "birefringence_at_long_wavelengths": 0.03, "birefringence_at_589_nm": 0.025, "abbe_number": 44, "onset_of_direct_absorption_at_1_per_μm_eV": 4.5, "onset_above_band_gap_eV": 0.38, "onset_of_direct_absorption_at_10_per_μm_eV": 4.86, "direct_absorption_at_589_nm_per_μm": 0, "efficiency_of_an_ideal_solar_cell_0.5_μm_thick_by_direct_absorption_percent": 0.0}, "structure": {"cell": {"a": 9.398, "c": 8.333}, "sites": [["K", "4f", 0.1559, 0.3441, 0.25], ["K", "4g", 0.2887, 0.7887, 0.25], ["Ca", "2a", 0, 0, 0], ["U", "2b", 0, 0, 0.5], ["Si", "8i", 0.117, 0.6189, 0.5531], ["O", "4e", 0, 0, 0.2786], ["O", "4f", 0.3854, 0.1146, 0.25], ["O", "4h", 0, 0.5, 0.0086], ["O", "8i", 0.0523, 0.77, 0.4932], ["O", "8i", 0.0867, 0.7692, 0.018]], "relaxed_in": "r²SCAN", "starting_structure": "a calculated one from the Materials Project"}, "ground_state": {"method": "r²SCAN", "program": "dft", "energy_above_hull_meV_per_atom": 0, "magnetic_order": "none"}, "notes_on_the_results": {"notes": ["Every transition is moved up by 1.69 eV, which makes the least direct gap 4.13 eV, as in HSE06. That is also its band gap, to within 0.02 eV.", "The transition across r²SCAN's least direct gap, at A, is forbidden or nearly so: its Kane energy 2|p|²/m is under 0.01 eV. The first transition at that point whose mean Kane energy is 1 eV or more lies 2.77 eV higher.", "Direct absorption that is under 1 per μm, but can still matter in a thick piece, begins at the least direct gap of 4.13 eV.", "Some polarisation reaches 1 per μm at 4.49 eV, and at 4.88 eV all of them do, a spread of 0.39 eV. By axis, it is first reached at 4.49 eV across c and 4.88 eV along c.", "Up to 11 eV, the mean ε₂, smoothed by 0.1 eV, has 5 peaks, of which the lowest in energy and the most prominent are 0.88 at 5.0 eV, 0.70 at 5.5 eV, 0.81 at 6.1 eV and 1.6 at 9.2 eV.", "With an empty 5f shell, the real absorption can begin far under HSE06's gap. UO₃'s begins about 1 eV under it (Wei et al., Chem. Sci. 16, 6744, 2025), and uranyl salts absorb from 2.5 eV (Skrodzki et al., Sci. Rep. 8, 11629, 2018), though our HSE06 gives UO₂F₂ a gap of 5.0 eV. If p, d or f levels of uranium form a band edge, spin–orbit coupling mixes them, which can brighten a weak or forbidden transition, though not one that parity forbids, and can shrink the spread between polarisations. r²SCAN misplaces the f levels of uranium, so the transitions from or to them are unreliable.", "Spin–orbit coupling, which is left out, narrows the least direct gap by 0.11 eV, and may move the onsets by as much.", "A uranyl group also absorbs light from about 2.5 eV (Skrodzki et al., 2018, Sci. Rep. 8, 11629), by an excitation within the group, which a band gap leaves out.", "The remaining notes are on the crystal's structure and ground state.", "The ground state's band edges weren't searched for again with spin–orbit coupling, so its gap with that may be too wide."]}, "run_times": {"this_property": ["HSE06 single point with band energies (48 atoms, 3×3×3 k-mesh, bands at 6 k-points): 6.8 min on 32 vCPUs (AMD EPYC).", "r²SCAN single point with independent-particle optics (48 atoms, 36 k-points, 346 bands, k·p interpolation between the k-points): 72 s on 16 vCPUs (AMD EPYC).", "r²SCAN single point with independent-particle optics (48 atoms, 36 k-points, 1 k-point for the optics, 104 empty bands): 46 s on 16 vCPUs (AMD EPYC).", "Together these used 4.2 vCPU-hours."]}}